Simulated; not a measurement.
{"formula": "C22H18CuN10O14S4", "space_group": "P-1", "property": "effective masses", "method": {"name": "r²SCAN+rVV10 without spin–orbit coupling or phonons, as the bare bands' conductivity masses, averaged over each edge's carriers at 300 K", "program": "The DFT code and BoltzTraP2 26.3.1"}, "notes": ["A carrier's mass is the harmonic mean over directions.", "The distance to the next band is the least at one k-point, among the states within 0.1 eV of the edge.", "A density-of-states mass is that of one band with both spins which would hold as many carriers.", "The moments are held in their order, which a real crystal may have lost at 300 K. Another order, even of nearly the same energy, can halve or double a heavy mass.", "Values are capped at 50 mₑ. A heavier mass is only rough, and the interpolation's noise can make it far too light.", "Coordinates of k are in the reciprocal axes of the conventional cell.", "The remaining notes are on the crystal's structure and ground state.", "Without a U, the gap in r²SCAN+rVV10 of a compound with moments on an open d shell can be several times too narrow.", "r²SCAN+rVV10 can choose the wrong magnetic order, or give one to a crystal that really has none."], "caution": "Some of these results are doubtful; see the notes after them.", "values": {"electron_mass_mₑ": "over 50", "electron_masses_by_direction_mₑ": {"at 5° from c": "over 50", "at 25° from [111]": "over 50", "at 13° from [1−10]": "over 50"}, "electron_density_of_states_mass_mₑ": 10, "effective_density_of_conduction_states_at_300_K_per_cm3": 8.4e+20, "conduction_bottom_at": "zone-boundary point k = (0.5, 0, −0.5)", "distance_to_the_next_conduction_band_of_its_spin_eV": 0.22, "distance_to_the_conduction_bottom_of_the_other_spin_eV": 0.24, "hole_mass_mₑ": 22, "hole_masses_by_direction_mₑ": {"at 15° from [11−1]": 14, "at 17° from [111]": 26, "at 12° from [1−10]": 45}, "hole_density_of_states_mass_mₑ": 10, "effective_density_of_valence_states_at_300_K_per_cm3": 8e+20, "valence_top_at": "zone-boundary point k = (0, 0.5, 0)", "distance_to_the_next_valence_band_of_its_spin_eV": 0.08, "distance_to_the_valence_top_of_the_other_spin_eV": 0.0}, "structure": {"cell": {"a": 8.105, "b": 9.682, "c": 10.518, "alpha": 110.34, "beta": 100.06, "gamma": 99.56}, "sites": [["Cu", "1a", 0, 0, 0], ["C", "2i", 0.0411, 0.4545, 0.7845], ["C", "2i", 0.0738, 0.2835, 0.9566], ["C", "2i", 0.0779, 0.7496, 0.1544], ["C", "2i", 0.0908, 0.669, 0.2397], ["C", "2i", 0.1093, 0.1784, 0.4189], ["C", "2i", 0.1567, 0.9614, 0.7574], ["C", "2i", 0.1883, 0.4994, 0.8935], ["C", "2i", 0.2042, 0.4142, 0.9734], ["C", "2i", 0.3348, 0.0383, 0.8443], ["C", "2i", 0.4602, 0.2959, 0.501], ["C", "2i", 0.4832, 0.4205, 0.4443], ["O", "2i", 0.0966, 0.2131, 0.0366], ["O", "2i", 0.1076, 0.5013, 0.398], ["O", "2i", 0.1462, 0.6473, 0.7197], ["O", "2i", 0.2466, 0.9091, 0.0821], ["O", "2i", 0.3397, 0.9118, 0.2894], ["O", "2i", 0.4291, 0.602, 0.1404], ["O", "2i", 0.4244, 0.3687, 0.1131], ["N", "2i", 0.0219, 0.9339, 0.8057], ["N", "2i", 0.0255, 0.5396, 0.6957], ["N", "2i", 0.1291, 0.1462, 0.2922], ["N", "2i", 0.231, 0.8651, 0.1776], ["N", "2i", 0.363, 0.4637, 0.0835], ["H", "2i", 0.2063, 0.7009, 0.3225], ["H", "2i", 0.2901, 0.5971, 0.9119], ["H", "2i", 0.3346, 0.0873, 0.9544], ["H", "2i", 0.3929, 0.1277, 0.8134], ["H", "2i", 0.4155, 0.957, 0.8303], ["H", "2i", 0.3704, 0.3981, 0.3596], ["H", "2i", 0.4065, 0.5894, 0.6027], ["H", "2i", 0.4531, 0.1848, 0.4225], ["H", "2i", 0.4346, 0.679, 0.4077], ["S", "2i", 0.1018, 0.8905, 0.5772], ["S", "2i", 0.2712, 0.2731, 0.5715]], "relaxed_in": "r²SCAN+rVV10", "starting_structure": "a measured one from the Crystallography Open Database"}, "ground_state": {"method": "r²SCAN+rVV10", "program": "dft", "energy_above_hull_meV_per_atom": 519, "magnetic_order": "ferromagnetic", "kind_of_order_is_decided_in_this_method": false}, "notes_on_the_results": {"notes": ["Electrons, whose edge lies at the zone-boundary point k = (0.5, 0, −0.5): 60 mₑ at 5° from c, 320 at 25° from [111] and 1600 at 13° from [1−10], with a harmonic mean of 150. Their density-of-states mass, that of one band with both spins which would hold as many carriers as all their valleys do, is 10.4 mₑ. At the edge's own wavevector, the next band of its spin lies 0.32 eV higher. Among the states within 0.1 eV of the edge, that vertical distance falls to about 0.22 eV. The other spin's edge lies about 0.24 eV higher.", "HSE06 puts the conduction bottom near k = (0.03, 0.44, −0.22), so the electrons' masses may differ from these.", "HSE06 puts the valence top near k = (0.03, 0.44, −0.22), so the holes' masses may differ from these.", "The gap of these bands, 1.51 eV, is well under HSE06's, 2.58, but HSE06 can overstate the gaps of such compounds, so either may be the nearer.", "The remaining notes are on the crystal's structure and ground state.", "Its volume ends 7% smaller than in the measured structure from which it began. The calculation leaves out thermal and zero-point expansion.", "The magnetic order is undecided, since the lowest states are too close to rank with confidence. The spins lie 8.1 Å or more apart and hardly couple, so they would be paramagnetic at all but the lowest temperatures."], "on_the_method": {"known_error": "We have no test on magnets or on bands as narrow as its electrons' and holes', whose masses depend strongly on the functional, and whose real carriers often hop as small polarons."}}, "run_times": {"this_property": ["r²SCAN+rVV10 single point with band energies, 5 runs (69 atoms, 72 k-points, spin-polarised): from 75 s (bands at 1 k-point) to 6.3 min (bands at 320 k-points) on 16 vCPUs (AMD EPYC), summing to 17 min.", "BoltzTraP2, band interpolation and Boltzmann transport (69 atoms, 10 bands, 193 irreducible k-points): 4 s on 4 vCPUs (AMD EPYC).", "Together these used 4.6 vCPU-hours."]}}